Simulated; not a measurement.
{"formula": "Au3Zn4Ga", "space_group": "P4/mmm", "property": "Mössbauer parameters", "of": {"nucleus": "197Au"}, "method": {"name": "r²SCAN", "program": "dft", "known_error": "Those of linear gold(I) were 11 to 38% too small, and those of square-planar gold(III) up to 1.9 mm/s off, most of all where the measured one is near zero."}, "notes": ["Spin–orbit coupling is left out, which can move the gradients at and beside Au. In our tests it moved some heavy elements' by next to nothing, and Bi's in Bi₂Se₃ by over half."], "values": {"sites": {"Au1": {"isomer_shift_mm_per_s": null, "quadrupole_splitting_mm_per_s": -2.01, "Vzz_1e21_V_per_m2": -19.0, "asymmetry": 0, "Vzz_axis": "along c (towards a neighbouring Au)"}, "Au2": {"isomer_shift_mm_per_s": null, "quadrupole_splitting_mm_per_s": -1.47, "Vzz_1e21_V_per_m2": -13.8, "asymmetry": 0, "Vzz_axis": "along c (along its bonds to Au and Ga)"}}}, "structure": {"cell": {"a": 3.367, "c": 11.075}, "sites": [["Au", "1a", 0, 0, 0], ["Au", "2g", 0, 0, 0.2573], ["Zn", "2h", 0.5, 0.5, 0.1271], ["Zn", "2h", 0.5, 0.5, 0.3776], ["Ga", "1b", 0, 0, 0.5]], "relaxed_in": "r²SCAN", "starting_structure": "a calculated one from the Alexandria database"}, "ground_state": {"method": "r²SCAN", "program": "dft", "energy_above_hull_meV_per_atom": 64, "magnetic_order": "none"}, "notes_on_the_results": {"notes": ["The parameters are for atoms at rest. Velocities are for the γ ray of 77.3 keV. The splitting has the sign of eQVzz, for the ground level's tabulated quadrupole moment Q of +547 mb (Stone, IAEA, INDC(NDS)-0833, 2021). A site's number counts its element's sites in the structure's order.", "At Au1 the isomer shift comes out as +2.06 mm/s.", "At Au2 the isomer shift comes out as +2.29 mm/s.", "By Löwdin's projections in the DFT code, Au1's d orbitals hold 9.78 electrons, and dxy + dx²−y² − (dxz + dyz)/2 − dz² is +0.02, with z along the axis of Vzz; Au2's d orbitals hold 9.75 electrons, and dxy + dx²−y² − (dxz + dyz)/2 − dz² is +0.04, with z along the axis of Vzz. These counts move charge from anions to cations, so they compare only between sites with like neighbours, and to about 0.03 electron. A positive imbalance makes Vzz more positive, but uneven p orbitals, which aren't counted, often outweigh it.", "The isomer shift is against a source in Pt, from the density at the nucleus by a straight line that is fitted to the measured shifts of 12 sites. It misses those by nearly a fifth of their range, so the shift isn't given as a value."]}, "run_times": {"this_property": ["r²SCAN single point with electric field gradients (8 atoms, 3,240 k-points): 41 s on 4 vCPUs (Intel Xeon).", "r²SCAN single point with electric field gradients on a coarser k-mesh as a check (8 atoms, 1,452 k-points): 22 s on 4 vCPUs (Intel Xeon).", "r²SCAN single point (8 atoms, 726 k-points): 22 s on 4 vCPUs (AMD EPYC).", "Together these used 5.7 vCPU-minutes."]}}